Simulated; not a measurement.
{"formula": "Cs3VO2S2", "space_group": "Imm2", "property": "effective masses", "method": {"name": "r²SCAN+rVV10 without spin–orbit coupling or phonons, as the bare bands' conductivity masses, averaged over each edge's carriers at 300 K", "program": "The DFT code and BoltzTraP2 26.3.1"}, "notes": ["A carrier's mass is the harmonic mean over directions.", "The distance to the next band is the least at one k-point, among the states within 0.1 eV of the edge.", "Coordinates of k are in the reciprocal axes of the conventional cell.", "The remaining notes are on the crystal's structure and ground state.", "In a chromate or an alkali metal's vanadate, the gap in r²SCAN+rVV10 can be too wide, as four were by 15 to 23% in our tests."], "caution": "Some of these results are doubtful; see the notes after them.", "structure": {"cell": {"a": 6.683, "b": 10.398, "c": 7.057}, "sites": [["Cs", "2a", 0, 0, 0], ["Cs", "4d", 0, 0.2375, 0.552], ["V", "2b", 0, 0.5, 0.9256], ["O", "4c", 0.2963, 0, 0.2895], ["S", "4d", 0, 0.3251, 0.1023]], "relaxed_in": "r²SCAN+rVV10", "starting_structure": "a calculated one, made by putting other elements into a structure from the Materials Project or the Crystallography Open Database and relaxing it with the learned potential PET-OMat"}, "values": {"electron_mass_mₑ": 4.1, "electron_masses_by_direction_mₑ": {"along b": 2.2, "along a": 5.0, "along c": 16}, "electron_density_of_states_mass_mₑ": 4.4, "effective_density_of_conduction_states_at_300_K_per_cm3": 2.3e+20, "conduction_bottom_at": "zone-boundary point k = (0, 1, 0)", "distance_to_the_next_conduction_band_eV": 0.32, "hole_mass_mₑ": 2.7, "hole_masses_by_direction_mₑ": {"along b": 1.6, "along c": 3.5, "along a": 4.8}, "hole_density_of_states_mass_mₑ": 4.0, "effective_density_of_valence_states_at_300_K_per_cm3": 2e+20, "valence_top_at": "near k = (0.12, 0, 0.01)", "distance_to_the_next_valence_band_eV": 0.01}, "ground_state": {"method": "r²SCAN+rVV10", "program": "dft", "energy_above_hull_meV_per_atom": 76, "magnetic_order": "none"}, "notes_on_the_results": {"notes": ["The remaining notes are on the crystal's structure and ground state.", "The crystal's relaxation moved far from the starting structure."], "on_the_method": {"known_error": "We have no test on bands as narrow as its electrons', whose masses depend strongly on the functional, and whose real carriers often hop as small polarons, while in our tests the holes' masses of nine semiconductors were 13% off HSE06's."}}, "run_times": {"this_property": ["r²SCAN+rVV10 single point with band energies, 3 runs (8 atoms, 48 k-points): from 10 s (bands at 1 k-point) to 26 s (bands at 42 k-points) on 4 vCPUs (Intel Xeon), summing to 49 s.", "r²SCAN+rVV10 single point with band energies, 4 runs (8 atoms, 48 k-points): from 9 s to 24 s (both of those: bands at 320 k-points) on 16 vCPUs, summing to 68 s.", "BoltzTraP2, band interpolation and Boltzmann transport (8 atoms, 5 bands, 507 irreducible k-points): 13 s on 4 vCPUs (AMD EPYC).", "Together these used 22 vCPU-minutes."]}}